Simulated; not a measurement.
{"formula": "Pb4ZrTi3O12", "space_group": "I4mm", "property": "barrier to an ion's migration", "of": {"ion": "Pb", "charge": 2, "mechanism": "interstitial", "path": "the easiest that leads in all three directions"}, "method": {"name": "r²SCAN in a supercell, on paths from nudged elastic bands in the learned potential PET-OMat", "program": "The DFT code, with UPET 0.3.1 and ASE 3.30 for the paths", "known_error": "For insulators' own interstitials we have compared only four barriers with measurements, and plain r²SCAN was 0.2 to 0.4 eV too low for F in three fluorites, and 0.06 for Ag in AgBr."}, "notes": ["The barrier is the least energy, above the lowest form of one isolated interstitial, at which the hops that were found join into one network in three directions. The energy to make the interstitial, its binding to other defects, and zero-point motion are left out.", "Within one search, any second potential only recalculates the energies, with no atom moved, and its figures aren't given here.", "The search follows a limited number of forms and hops, and can miss a lower path.", "Fixed settings of the search for hops, unless a run says otherwise: BFGS relaxes the defect's forms to 0.015 eV/Å or for 150 steps, whichever comes first. A band starts with 5 to 9 images between its ends, and has springs of 1 eV/Å² and the improved tangent. FIRE moves it to 0.3 eV/Å or for 25 steps, and then, with its top image climbing and looser limits for the others, to 0.04 eV/Å or for 80 steps. A band that passes a resting place is split there. A top image that hasn't settled is then moved on its own, by BFGS. A hop is given up if its ends relax to other places, if over 0.12 eV/Å is left on its top image, or if an atom jumps over 2.2 Å between images. In a larger cell BFGS relaxes each form and saddle to 0.01 eV/Å or for 110 steps, with a saddle kept from moving along its band. Any band still running 120 minutes into the search is stopped, and so is any relaxation at 180 minutes.", "Fixed settings of DFT's correction of a hop: it takes up to 10 quasi-Newton steps, which start from the potential's force constants and move no atom over 0.2 Å. They end once the next is predicted to change the energy by under 0.02 eV, or 0.06 after the last that is allowed, and that change is added. A saddle whose first forces reach 0.15 eV/Å (rms) is also tested by a step off it, if any step is left.", "The values leave out spin–orbit coupling.", "The remaining notes are on the crystal's structure and ground state.", "The gap in r²SCAN is typically 20 to 30% too narrow, by our tests."], "caution": "Some of these results are doubtful; see the notes after them.", "values": {"barrier_in_all_three_directions_eV": 0.75, "hops_calculated_in_DFT": [{"between": "form B and form D", "atoms_move_by_Å": [1.92, 1.45], "saddle_above_the_lowest_form_eV": 0.62}, {"between": "form D and form D", "atoms_move_by_Å": [2.61, 1.77], "saddle_above_the_lowest_form_eV": 0.75}], "energy_above_the_lowest_form_eV": {"form A": 0.0, "form B": 0.03, "form C": 0.13, "form D": 0.34}, "neighbours_of_the_ion_that_moves_farthest": {"at_the_limiting_saddle": "4 O at 2.24 to 2.41 Å and 3 Ti at 2.78 to 3.02 Å", "nearest_other_atom_there": "Pb at 2.92 Å", "nearest_O_there_had_they_not_moved": "1.69 to 2.33 Å"}, "by_the_learned_potential_alone": {"barrier_in_all_three_directions_without_size_correction_eV": 0.86, "energies_along_the_limiting_hop_without_size_correction_eV": [0.47, 0.62, 0.86, 0.73, 0.57, 0.52, 0.48], "limiting_hop_bows_by_Å": 0.0}}, "structure": {"cell": {"a": 7.869, "c": 8.669}, "sites": [["Pb", "8c", 0.241, 0.241, 0], ["Zr", "2a", 0, 0, 0.2853], ["Ti", "2a", 0, 0, 0.7703], ["Ti", "4b", 0, 0.5, 0.2744], ["O", "2a", 0, 0, 0.0594], ["O", "2a", 0, 0, 0.5675], ["O", "4b", 0, 0.5, 0.0734], ["O", "8d", 0.2482, 0, 0.8185], ["O", "8d", 0.2601, 0, 0.3261]], "relaxed_in": "r²SCAN", "starting_structure": "an ordered model of a disordered alloy, made by putting other elements into a structure from the Materials Project or the Crystallography Open Database and relaxing it with the learned potential PET-OMat"}, "ground_state": {"method": "r²SCAN", "program": "dft", "energy_above_hull_meV_per_atom": 17, "magnetic_order": "none"}, "notes_on_the_results": {"notes": ["The supercell has 80 atoms and repeats every 11.1 Å, with the crystal's lattice held. The interstitial is made by adding Pb²⁺, against a uniform background charge, so no polaron goes with it. PET-MAD was tried first, but didn't reach the saddle of a hop that might decide the barrier.", "The potential's own values and the hops' lengths come from structures that the learned potential PET-OMat relaxed and DFT didn't. The potential was trained on PBE, and has no notion of charge.", "As the potential relaxes it in this supercell, without DFT, the interstitial can rest in several forms. Form A is at (0.00, 0.30, 0.01), with 4 O at 2.33 to 2.63 Å and 3 Ti at 2.89 to 3.15 Å. Form B, which is as low, is a pair of Pb atoms 2.83 Å apart, in place of one on a site of Pb. Form C, which is 0.09 eV higher, is at (0.00, 0.32, 0.56), with 4 O at 2.24 to 2.57 Å and 3 Ti at 2.92 to 3.20 Å. Form D, which is 0.47 eV higher, is at (0.27, 0.73, 0.20), with 4 O at 2.24 to 2.50 Å, 1 more O at 2.65 Å and 3 Ti at 2.86 to 2.99 Å.", "The path also needs 1 other kind of hop, with a lower saddle, which this calculation left to the potential.", "The barrier isn't corrected for the strain between the defect and its periodic copies, which is often worth 0.1 eV. The potential's correction, from a cell of 320 atoms (15.7 Å), wasn't applied, since its energies, on structures that it relaxed and DFT didn't, shift there against each other by up to 0.78 eV, which is more than strain would explain, so the cell's size may matter more than usual.", "On the potential's interstitial and saddle, r²SCAN found forces of 0.18 eV/Å (rms). Relaxing them in r²SCAN moved atoms by up to 0.14 Å. That took 1 step for the interstitial and 1 step for the saddle.", "The easiest path, which crosses the crystal along a, or along a like direction in a separate row, takes 0.12 eV, by a calculation that rests partly on structures which only the potential PET-MAD relaxed."]}, "run_times": {"this_property": ["The learned potential PET-MAD, relaxations and nudged elastic bands for an interstitial's hops (81 atoms, at least 8 paths, minima and saddles relaxed again with 321 atoms): 26 min on 16 vCPUs (AMD EPYC).", "The learned potential PET-OMat, relaxations and nudged elastic bands for an interstitial's hops (81 atoms, at least 21 paths, minima and saddles relaxed again with 321 atoms): 44 min on 16 vCPUs (Intel Xeon).", "The learned potential PET-OMat, finite-difference Hessian to precondition DFT's steps, 6 runs (81 atoms): 82 to 87 s each on 4 vCPUs (AMD EPYC), summing to 8.5 min.", "r²SCAN single point, 14 runs (81 atoms, 1 k-point, charged cell): 24 to 37 s each on 4 vCPUs (AMD EPYC), summing to 7.6 min.", "Together these used 20 vCPU-hours."]}}